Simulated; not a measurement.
{"formula": "K2NpSbSe4", "space_group": "P2/m", "property": "magnetic ground state among collinear orders", "method": {"name": "r²SCAN+rVV10", "program": "dft", "known_error": "On compounds of Ce, Yb and the actinides in our tests, it told rightly whether a magnet has a net moment or is an antiferromagnet in 29 of 41, and gave moments to 30 of 43 that have no magnetic order."}, "notes": ["The moments are spins alone, and a site's is that within a sphere whose radius is about 0.4 of its atom's shortest bond.", "A partly filled 5f shell has several states in r²SCAN, and a calculation can end in one that is up to 0.1 eV per atom above the lowest, with another gap and another ranking of the magnetic orders.", "The moments on neptunium are the spins alone, without the orbital moment, which opposes the spin and is usually as large or larger. The real moments on neptunium, and their order, may be quite different, or they may vanish.", "r²SCAN puts the filled 5f levels of neptunium too high and the empty ones too low, so the real gap may be much wider than r²SCAN's.", "The ground state leaves out spin–orbit coupling, which may narrow its gap."], "caution": "Some of these results are doubtful; see the notes after them.", "structure": {"cell": {"a": 7.396, "b": 4.245, "c": 7.936, "beta": 107.95}, "sites": [["K", "1a", 0, 0, 0], ["K", "1e", 0.5, 0.5, 0], ["Np", "1f", 0, 0.5, 0.5], ["Sb", "1g", 0.5, 0, 0.5], ["Se", "2m", 0.2414, 0, 0.711], ["Se", "2n", 0.2668, 0.5, 0.2891]], "relaxed_in": "r²SCAN+rVV10", "starting_structure": "a calculated one from the Alexandria database"}, "values": {"magnetic_order": "ferromagnetic", "kind_of_order_is_decided_in_this_method": false, "net_moment_μB_per_formula_unit": 4.0, "magnetisation_T": 0.2, "site_moments_μB": {"Np": 3.74}, "list_of_orders": [{"order": "spins opposed in all of the Np–Np pairs at 4.25 Å, all at 7.40 Å and all at 7.94 Å", "energy_meV_per_magnetic_atom": -60}, {"order": "spins opposed in none of the Np–Np pairs at 4.25 Å, all at 7.40 Å and none at 7.94 Å", "energy_meV_per_magnetic_atom": -1.3}, {"order": "spins opposed in none of the Np–Np pairs at 4.25 Å, all at 7.40 Å and all at 7.94 Å", "energy_meV_per_magnetic_atom": -1.3}, {"order": "parallel spins", "energy_meV_per_magnetic_atom": 0}]}, "ground_state": {"method": "r²SCAN+rVV10", "program": "dft", "energy_above_hull_meV_per_atom": 13}, "notes_on_the_results": {"notes": ["By their coarse meshes of k-points, the list's energies can be several meV off.", "The magnetic order is undecided, since the states that were compared may fill their orbitals differently. The values are for the one that ends lowest.", "This is the lowest state found from eight collinear starts. The list's distances and energies, per Np, are from rougher runs with fewer k-points, on the structure relaxed from parallel spins. With the two compared states relaxed and with the full k-points, the best other state lies 3.0 meV per Np higher. The list leaves out further states, from +0.2 up.", "The rougher runs and the final ones disagree by far more than their k-points explain, so they probably reached different fillings of the orbitals. So the differences from parallel spins in the list aren't couplings of the spins, and the order is in doubt.", "Its bands and formation energy have no values with spin–orbit coupling, since the further runs for that didn't find the crystal's gap again, even without the coupling.", "The sizes of their spin moments in μB with the coupling, and in brackets without it, are: Np 3.59 (3.75), net 3.87 (4.00) per formula unit."]}}